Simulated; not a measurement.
{"formula": "CaVSi4O11", "space_group": "Pna2_1", "property": "band gap", "method": {"name": "HSE06, without phonons or spin–orbit coupling", "program": "dft", "known_error": "In our tests on seven magnetic oxides of Ti or V, HSE06's gap was 0.9 to 2.2 eV wider than the measured one."}, "notes": ["Excitations within a partly filled d shell can absorb light far below this gap.", "Coordinates of k are in the reciprocal axes of the conventional cell.", "The remaining notes are on the crystal's structure and ground state.", "r²SCAN+U can choose the wrong magnetic order, or give one to a crystal that really has none.", "A U can give moments to a compound with one d electron that really has none, as it does the metal SrVO₃, and VO₂, whose ions really pair."], "caution": "The crystal's structure or ground state is in some doubt; see the notes after the results.", "values": {"band_gap_eV": 4.81, "gap_type": "direct", "valence_top_at": "zone-boundary point k = (0.5, 0, 0)", "conduction_bottom_at": "zone-boundary point k = (0.5, 0, 0)", "least_direct_gap_eV": 4.81, "sizes_of_the_largest_moments_within_atomic_spheres_μB": {"V": 0.7, "O": 0.11}}, "structure": {"cell": {"a": 9.527, "b": 12.162, "c": 8.983}, "sites": [["Ca", "4a", 0.2186, 0.0866, 0.0008], ["V", "4a", 0.0284, 0.0131, 0.302], ["Si", "4a", 0.0173, 0.7392, 0.6729], ["Si", "4a", 0.0247, 0.7417, 0.336], ["Si", "4a", 0.2322, 0.3366, 0.6748], ["Si", "4a", 0.2413, 0.3353, 0.3348], ["O", "4a", 0.041, 0.1381, 0.8423], ["O", "4a", 0.0583, 0.6924, 0.5049], ["O", "4a", 0.048, 0.1401, 0.1641], ["O", "4a", 0.0811, 0.3445, 0.7587], ["O", "4a", 0.093, 0.0492, 0.4567], ["O", "4a", 0.094, 0.3461, 0.2437], ["O", "4a", 0.1665, 0.736, 0.7597], ["O", "4a", 0.1757, 0.9499, 0.8307], ["O", "4a", 0.1783, 0.7392, 0.2581], ["O", "4a", 0.1876, 0.9527, 0.1805], ["O", "4a", 0.2025, 0.3019, 0.5042]], "relaxed_in": "r²SCAN+U (U = 1 eV on V)", "starting_structure": "a calculated one from the Materials Project"}, "ground_state": {"method": "r²SCAN+U", "program": "dft", "energy_above_hull_meV_per_atom": 59, "band_gap_eV": 3.12, "magnetic_order": "antiferromagnetic", "kind_of_order_is_decided_in_this_method": false}, "notes_on_the_results": {"notes": ["The valence bands are as high at the zone-boundary point k = (0, 0.5, 0.5), to within 0.01 eV.", "The conduction bands are as low at the zone-boundary point k = (0.5, 0.5, 0), to within 0.01 eV.", "The remaining notes are on the crystal's structure and ground state.", "The magnetic order is undecided, since the lowest states are too close to rank with confidence.", "The gap depends on the order: in r²SCAN+U and on the same k-points, another state, with a net moment of 1.0 μB per formula unit, has a gap that is 0.07 eV narrower."]}, "run_times": {"this_property": ["HSE06 single point with band energies (68 atoms, 4 k-points, bands at 4 k-points, spin-polarised): 2.8 min on 32 vCPUs (AMD EPYC)."]}}